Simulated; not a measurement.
{"formula": "RbTb2Ag3Te5", "space_group": "Cmcm", "property": "electric field gradients and quadrupole couplings", "method": {"name": "r²SCAN+rVV10", "program": "our DFT code", "known_error": "In our tests on 74 crystals, 83 quadrupole couplings of various elements lay typically 10% from the measured ones, and within 25% four times in five, though small ones can be far off."}, "notes": ["The gradients are for atoms at rest. Vzz is the tensor's principal value of largest size. A coupling is the size of eQVzz/h, for the isotope's tabulated quadrupole moment Q (Stone, IAEA, INDC(NDS)-0833, 2021). A site's number counts its element's sites in the structure's order.", "Spin–orbit coupling is left out, which can move the gradients at and beside Te. In our tests it moved some heavy elements' by next to nothing, and Bi's in Bi₂Se₃ by over half.", "Any hyperfine field from the 4f moments of Tb is left out.", "The remaining notes are on the crystal's structure and ground state.", "Tb is calculated as trivalent, with its 4f electrons held in the core, so their moment and levels are left out. Its PAW file is pslibrary's, regenerated with an added f projector that was set by agreement with VASP.", "r²SCAN+rVV10 puts Cu's and Ag's filled d levels too high, so such a compound's gap is typically 0.6 to 1.1 eV too narrow, and can close.", "With spin–orbit coupling a gap in r²SCAN+rVV10 is usually too narrow, so it needn't be nearer the real one than the gap without.", "The ground state's values with spin–orbit coupling are our DFT code's without it, plus the changes that VASP finds in r²SCAN, since our DFT code can't add it with our PAW files that hold 4f electrons in the core."], "caution": "Some of these results are doubtful; see the notes after them.", "structure": {"cell": {"a": 4.531, "b": 15.961, "c": 18.348}, "sites": [["Rb", "4c", 0, 0.0566, 0.25], ["Ag", "4c", 0, 0.3351, 0.25], ["Ag", "8f", 0, 0.4154, 0.5286], ["Tb", "8f", 0, 0.1909, 0.5948], ["Te", "4c", 0, 0.7365, 0.25], ["Te", "8f", 0, 0.1746, 0.0728], ["Te", "8f", 0, 0.4397, 0.1234]], "relaxed_in": "r²SCAN+rVV10", "starting_structure": "a measured one from the Crystallography Open Database"}, "values": {"sites": {"Rb": {"Vzz_1e21_V_per_m2": 1.08, "asymmetry": 0.67, "Vzz_axis": "along a", "isotope": "87Rb", "quadrupole_coupling_size_MHz": 3.49, "highest_NQR_line_MHz": 1.87}, "Ag1": {"Vzz_1e21_V_per_m2": -6.18, "asymmetry": 0.56}, "Ag2": {"Vzz_1e21_V_per_m2": 1.48, "asymmetry": 0.0}, "Tb": {"Vzz_1e21_V_per_m2": null}, "Te1": {"Vzz_1e21_V_per_m2": -9.94, "asymmetry": 0.96}, "Te2": {"Vzz_1e21_V_per_m2": -17.8, "asymmetry": 0.58}, "Te3": {"Vzz_1e21_V_per_m2": 27.2, "asymmetry": 0.25}}}, "ground_state": {"method": "r²SCAN+rVV10", "program": "our DFT code", "energy_above_hull_meV_per_atom": 0, "magnetic_order_without_4f_moments": "none"}, "notes_on_the_results": {"notes": ["In 10²¹ V/m², Vzz comes out as −5.39 (asymmetry 0.33) at Tb. That isn't given as a value, since the 4f electrons are frozen as a round shell, which leaves out their own gradient.", "Where the asymmetry is near 1, Vzz's sign and axis say little.", "The remaining notes are on the crystal's structure and ground state.", "The ground state's band edges weren't searched for again with spin–orbit coupling, so its gap with that may be too wide."]}, "run_times": {"this_property": ["Our DFT code, r²SCAN+rVV10 single point with electric field gradients (22 atoms, 54 k-points): 23 s on 16 vCPUs (AMD EPYC)."]}}